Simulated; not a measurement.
{"film": "amorphous In–Ga oxide (In:Ga = 2:1)", "defect": "one N in place of an O", "series": "N atoms in place of O in amorphous In–Ga oxide (In:Ga = 2:1), from site to site", "method": "Plane-wave PAW DFT in our DFT code, at the one k-point (¼, ¼, ¼) and at the film's own fixed lattice. r²SCAN found the structures, with the middle of a smooth cutoff at 330 eV in the searches and then at 540 eV. HSE06, DD-PBE0 and HISS are single points at those structures, at 510 eV. DD-PBE0 has 1/ε∞ = 0.259 of exact exchange, by the film's calculated ε∞, and HISS is a double range-separated hybrid. An even number of electrons was relaxed without spin, and then tested for a lower magnetic state in r²SCAN, but not in the hybrids. \"HSE06, relaxed\" is no single point, but has each structure converged again in HSE06. At each charge DFT relaxed starting structures about the site. Where a first round of those gave a form of the wanted sort, with an even number of electrons, a learned potential proposed more. The lowest form of that sort was taken, which needn't be the lowest in the cell. Where hops were searched, it then settled, step by step, into any lower minimum that it reaches with its charge kept, either over less than 0.2 eV or, if that minimum is no hop away, by a way no higher than its lowest hop. The film wasn't annealed about it. At −1 it's the ion N³⁻ at the chosen O's site, or within 2.5 Å of it. At 0 that N has one hole, and at +1 it's bonded to a neighbouring O, wherever the two then lie. A lone N with two holes, or one that is bonded to several O, wasn't searched. A single hole counts as trapped if two atoms have at least 0.45 of its spin in r²SCAN, by Hirshfeld's moments. r²SCAN tends to spread a hole, and to distort the film too little about it. It may find none where a hybrid would, and the hybrids' single points may bind one too weakly. That, or a missed form, would make the correlation energy U too low. A formation energy has the Fermi level at the same method's conduction edge, counts N from ½N₂ and O from ½O₂ at rest, and has Kumagai and Oba's correction for a charge's images. A level (q/q′) is the Fermi level at which those charges' lowest forms tie. Unless they say otherwise, levels are counted from the same method's conduction edge in the perfect cell, with its atoms at rest, so a positive one is in the band. The valence edge is that cell's highest filled level, and a level under it means that the holes would rather be in the band. Two charges' forms may lie at different places, and what is calculated from both then includes the energy of that move. The edges are from a 2×2×2 mesh through Γ. Electrons that spread over more than a quarter of the atoms are the band's, and give no value. Atoms' charges and spins, lengths and harmonic wavenumbers are r²SCAN's, the last with all but the defect's own atoms held. A free energy adds the ideal gases, those atoms' modes and an O₂'s spin states, less the chosen O's three modes for each O of the film that those atoms include or replace, and no other change in the film's vibrations or edges. To see whether the glass itself had relaxed, each of r²SCAN's forms was undone and relaxed, which can miss a gain. A form one hop away wasn't, and may include one. It's the end of a hop that was recorded, and others may end lower. In, Ga and Zn count as bonded to O, F or N within 2.65, 2.35 and 2.5 Å, and to Cl within 0.35 more. Two anions are bonded within 2.1 Å, or 2.3 with Cl. A metal's count of O leaves out an added O₂. Its bond to O is broken or made if it passes that length by 0.15 Å on both sides. Coordinates are in Å from the middle of the defect's anions, or from the O that has most of a lone hole, as are a form's distances to the chosen site and to other forms. The film's change leaves out any atom that is added or taken out, with its bonds.", "film's_making": "The film is modelled by 8 cubic, periodic and stoichiometric cells of 180 atoms, with no surface and no hydrogen of their own. A learned potential cooled each from a melt, at 10 K/ps from 1,900 to 700 K, at no pressure. r²SCAN relaxed the cells to zero pressure, though a cube keeps a shear stress of about 1 GPa, and aged them: it put a vacancy (neutral, and +2) or a proton at each O, or a hydride beside each metal atom, relaxed, undid that and relaxed again, and kept any form that was over 0.04 eV lower with no O–O or metal–metal bond. A wider search can still find lower ones. A sputtered or ALD film isn't made so, and its structure may differ.", "known_errors": "At 30 sites of ten such defects in three compositions, r²SCAN's search was repeated with up to twice the starts and other random shakes. Of their 55 forms, 51 kept their energy within 0.05 eV. The other four differed by 0.3 to 0.5 eV (20 to 35% of r²SCAN's mean gap), two each way, so a search can miss a lower form. In cells four times as large, relaxed again in r²SCAN at the lower cutoff and with no new search, 55 formation energies moved by 0.13 eV, and 39 levels by 0.12 (root mean squares; both about 9% of that gap). Those of charged added O, of two holes and of two trapped electrons moved by up to 0.5. At the same structures, 16 r²SCAN levels differed in VASP by 0.04 eV, and 47 formation energies by 0.08 (root mean squares; 3 and 6% of that gap). From each method's conduction edge, 27 two-electron levels of added O, and of N, F or Cl in an O's place, lay on average 0.60 eV higher in r²SCAN than in the RPA with G₀W₀'s edge, and 0.42 higher in HSE06 (20 and 14% of G₀W₀'s gap). DD-PBE0's and HISS's differed from the RPA's by 2 and 4% of it (root mean squares).", "lab_check": "No energy or level of this defect in an amorphous film was compared with a measurement, so those and their trends with composition are unchecked. In crystals, the enthalpies of making Zn₃N₂, GaN and InN from their metals' oxides and N₂, with O₂ given off, were compared with measured ones, at 298 K and with r²SCAN's harmonic modes. HSE06's were 8% too low (0.39 eV for each N; a root mean square), which misses our bar of 0.2 eV, DD-PBE0's 8%, r²SCAN's 6% and HISS's 3%. HSE06's changes between metals were off by 22% of the measured changes, within our bar of 50%. In crystalline ZnO, the (0/−1) level's depth under the conduction edge was compared with a measured optical threshold. HSE06's was 45% too shallow (0.95 eV), which misses our bar of 0.3 eV, r²SCAN's 72%, DD-PBE0's 30% and HISS's 27%, though a threshold can overstate a level's depth. There HSE06 puts most of the neutral form's hole on N, as is observed. The level's change between oxides is unchecked. HSE06's gap of amorphous InGaZnO₄ is 21% under measured ones, and DD-PBE0's and HISS's are 8 to 9% over.", "cell": {"atoms": "In48 Ga24 O108", "side_Å": 13.11, "film's_density_g/cm³": 6.44}, "site": "cell 8, site 142 (In2Ga), an O that was chosen at random, apart from its cell's others, though its defect then led to a lower form of the cell", "that_O_in_the_perfect_film": {"its_metals_(and_how_many_O_each_has)": "Ga at 1.81 Å (4 O), In at 2.14 Å (5 O), In at 2.28 Å (5 O)", "Bader_charge_e": -1.29, "electron's_potential_energy_over_the_mean_at_O_eV": 0.32, "atoms_within_3.5_Å_of_it_xyz": "O 0.00 0.00 0.00; Ga 1.12 -0.90 1.10; In 0.68 1.68 -1.13; In -1.90 -0.89 -0.90; O -0.57 -0.76 -2.46; O -1.21 2.37 -0.49; O 0.08 -2.44 1.34; O 2.63 -1.42 0.15; O 2.16 0.59 -2.22; In 1.44 -1.31 -2.49; O 1.41 -0.29 2.82; O -2.31 -0.57 2.22; O 0.96 2.67 1.69; O 0.93 -3.02 -1.35"}, "cell's_gap_eV": {"r²SCAN": 1.63, "HSE06": 2.64, "DD-PBE0": 3.42, "HISS": 3.6, "HSE06, relaxed": 2.67}, "calculated_static_permittivity_in_the_correction": 14.8, "charges": [{"charge": "+1", "starting_structures": "33", "it_is": "N bonded to an O", "bonds": ["O–N at 1.542 Å"], "its_anions": [{"atom": "O", "its_metals_(and_how_many_O_each_has)": "Ga at 1.94 Å (5 O), In at 2.25 Å (6 O), In at 2.40 Å (5 O)", "Bader_charge_e": -0.95}, {"atom": "N", "its_metals_(and_how_many_O_each_has)": "Ga at 1.88 Å (3 O), In at 2.11 Å (4 O)", "Bader_charge_e": -0.87}], "from_the_chosen_site_Å": 1.99, "film's_change": {"furthest_move": "O by 0.59 Å", "move_over_0.5_Å": "1 O and 1 In"}, "atoms_within_3.5_Å_xyz": "O 0.23 0.60 0.42; N -0.23 -0.60 -0.42; Ga 0.51 -2.24 0.12; Ga 2.15 0.81 0.30; In -0.13 0.17 -2.39; In -1.98 1.53 0.25; In 0.13 0.27 2.65; O -2.02 0.89 -1.70; O 1.99 1.07 -1.65; O 0.78 -1.88 1.92; O -1.98 0.63 2.22; O 2.15 0.55 2.29; O 3.28 -0.68 0.07", "its_own_atoms'_wavenumbers_cm⁻¹": [772, 717, 470, 368, 301, 273], "highest_filled_Kohn–Sham_level,_where_it's_over_the_valence_edge_and_lies_at_the_defect,_from_the_conduction_edge_eV": {"r²SCAN": -0.79, "HSE06": -1.72, "DD-PBE0": -2.5, "HISS": -2.65, "HSE06, relaxed": -1.62}, "formation_energy_eV": {"r²SCAN": 5.32, "HSE06": 5.38, "DD-PBE0": 5.73, "HISS": 6.0, "HSE06, relaxed": 5.37}, "of_which_the_images'_correction_in_r²SCAN_eV": 0.08, "to_add_for_a_free_energy_eV": {"against": "1 bar of N₂ and 0.2 bar of O₂", "100 °C": -0.05}}, {"charge": "0", "starting_structures": "8, of which 1 shared their charge with a band, or had no bond to hold it", "its_anions": [{"atom": "N", "its_metals_(and_how_many_O_each_has)": "Ga at 1.89 Å (3 O), In at 2.17 Å (4 O), In at 2.29 Å (4 O)", "Bader_charge_e": -1.1, "spin": 0.81}], "atoms_with_at_least_0.1_of_the_hole's_spin": [{"atom": "N", "its_metals_(and_how_many_O_each_has)": "Ga at 1.89 Å (3 O), In at 2.17 Å (4 O), In at 2.29 Å (4 O)", "Bader_charge_e": -1.1, "spin": 0.81, "is_the_defect's_own_atom": true}], "from_the_chosen_site_Å": 0.11, "film's_change": {"furthest_move": "In by 0.11 Å"}, "atoms_within_3.5_Å_xyz": "N 0.00 0.00 0.00; Ga 1.19 -0.90 1.16; In 0.78 1.71 -1.09; In -1.89 -0.92 -0.90; O -0.46 -0.87 -2.43; O -1.10 2.46 -0.42; O 0.17 -2.47 1.40; O 2.72 -1.44 0.24; O 2.26 0.58 -2.18; In 1.55 -1.33 -2.49; O -2.22 -0.57 2.28; O 1.49 -0.30 2.88; O 1.04 2.64 1.74; O 1.03 -3.02 -1.29", "formation_energy_eV": {"r²SCAN": 4.38, "HSE06": 4.4, "DD-PBE0": 4.41, "HISS": 4.45, "HSE06, relaxed": 4.4}}, {"charge": "−1", "starting_structures": "25", "it_is": "a nitride ion", "its_anions": [{"atom": "N", "its_metals_(and_how_many_O_each_has)": "Ga at 1.85 Å (3 O), In at 2.12 Å (4 O), In at 2.22 Å (4 O), In at 2.32 Å (5 O)", "Bader_charge_e": -1.54}], "from_the_chosen_site_Å": 0.4, "film's_change": {"furthest_move": "In by 0.51 Å", "move_over_0.5_Å": "1 In", "bonds_broken": "1 In–O", "bonds_made": "1 In–O"}, "atoms_within_3.5_Å_xyz": "N 0.00 0.00 0.00; Ga 0.91 -0.74 1.43; In 0.56 1.92 -0.73; In -2.00 -0.75 -0.61; In 1.24 -1.04 -1.66; O -0.76 -1.15 -2.28; O 2.47 -1.35 0.48; O -0.10 -2.32 1.71; O -1.37 2.54 -0.10; O 2.15 0.84 -1.88; O 0.81 -3.02 -0.96; O 1.22 -0.19 3.17", "its_own_atoms'_wavenumbers_cm⁻¹": [724, 543, 392], "highest_filled_Kohn–Sham_level,_where_it's_over_the_valence_edge_and_lies_at_the_defect,_from_the_conduction_edge_eV": {"r²SCAN": -0.78, "HSE06": -1.61, "DD-PBE0": -2.38, "HISS": -2.42, "HSE06, relaxed": -1.69}, "formation_energy_eV": {"r²SCAN": 4.35, "HSE06": 4.09, "DD-PBE0": 3.76, "HISS": 3.83, "HSE06, relaxed": 4.06}, "of_which_the_images'_correction_in_r²SCAN_eV": 0.09, "to_add_for_a_free_energy_eV": {"against": "1 bar of N₂ and 0.2 bar of O₂", "100 °C": -0.04}}], "between_the_charges'_forms_in_r²SCAN_Å": {"+1 and 0": 2.1, "+1 and −1": 2.2, "0 and −1": 0.4}, "levels_from_the_conduction_edge_eV": {"(+1/−1)": {"r²SCAN": -0.49, "HSE06": -0.65, "DD-PBE0": -0.99, "HISS": -1.08, "HSE06, relaxed": -0.65}, "(+1/0)": {"r²SCAN": -0.94, "HSE06": -0.97, "DD-PBE0": -1.33, "HISS": -1.54, "HSE06, relaxed": -0.97}, "(0/−1)": {"r²SCAN": -0.04, "HSE06": -0.32, "DD-PBE0": -0.65, "HISS": -0.62, "HSE06, relaxed": -0.34}}, "those_levels_over_the_valence_edge_eV": {"(+1/−1)": {"r²SCAN": 1.15, "HSE06": 1.99, "DD-PBE0": 2.43, "HISS": 2.51, "HSE06, relaxed": 2.02}, "(+1/0)": {"r²SCAN": 0.7, "HSE06": 1.66, "DD-PBE0": 2.09, "HISS": 2.05, "HSE06, relaxed": 1.71}, "(0/−1)": {"r²SCAN": 1.6, "HSE06": 2.32, "DD-PBE0": 2.77, "HISS": 2.97, "HSE06, relaxed": 2.33}}, "correlation_energy_U,_the_second_electron's_level_less_the_first's_eV": {"r²SCAN": 0.9, "HSE06": 0.65, "DD-PBE0": 0.68, "HISS": 0.92, "HSE06, relaxed": 0.63}, "stablest_of_these_charges_at_the_conduction_edge,_before_any_hop": {"r²SCAN": "−1", "HSE06": "−1", "DD-PBE0": "−1", "HISS": "−1", "HSE06, relaxed": "−1"}, "those_methods_agree_on_it": true, "notes": ["Adding this defect and undoing it lowered the cell by 0.17 eV in r²SCAN, so the search began again from the lower cell, in which the chosen O may have moved, and all values are counted from that."], "note_on_the_runs": "A run of rough relaxations has up to four, with the time of all and the steps of the longest.", "run_times": ["rough r²SCAN relaxations of a search, in our DFT code, 55 runs (180 atoms): 88 to 2,356 s each on 4 vCPUs (AMD EPYC, Intel Xeon).", "relaxations with a learned potential, and not DFT, 4 runs (180 atoms): 7 to 10 s each on one shared H100.", "r²SCAN relaxation and single point, in our DFT code, 5 runs (180 atoms): 176 to 1,134 s each on 8 vCPUs (AMD EPYC, Intel Xeon).", "single points in HSE06, DD-PBE0, HISS, with the search for lower states, in our DFT code, 4 runs (180 atoms): 39 to 88 s each on one H100.", "HSE06 relaxation and single point, in our DFT code, 4 runs (180 atoms): 22 to 46 s each on one H100.", "r²SCAN force constants by finite differences, in our DFT code, 3 runs (180 atoms): 234 to 580 s each on 8 vCPUs (AMD EPYC, Intel Xeon).", "the molecule N₂ in each method, with its modes, in our DFT code (2 atoms): 376 s on 8 vCPUs (Intel Xeon).", "the molecule O₂ in each method, in our DFT code (2 atoms): 82 s on one H200.", "rough r²SCAN relaxations of a search, in our DFT code (180 atoms): 48 s on 8 vCPUs (AMD EPYC).", "single points in r²SCAN, HSE06, DD-PBE0, HISS, with the search for lower states, in our DFT code (180 atoms): 133 s on one H100.", "single points in HSE06, with the search for lower states, in our DFT code (180 atoms): 40 s on one H100."]}